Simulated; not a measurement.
{"formula": "MgCo2O4", "space_group": "Fd-3m", "property": "effective masses", "method": {"name": "r²SCAN+U without spin–orbit coupling or phonons, as the bare bands' conductivity masses, averaged over each edge's carriers at 300 K", "program": "The DFT code and BoltzTraP2 26.3.1", "known_error": "We have no test on bands as narrow as its holes', whose masses depend strongly on the functional and the U, and whose real carriers often hop as small polarons."}, "notes": ["The distance to the next band is the least at one k-point, among the states within 0.1 eV of the edge.", "Coordinates of k are in the reciprocal axes of the conventional cell.", "The remaining notes are on the crystal's structure and ground state.", "In a compound of low-spin Fe, Co or Ni without moments, the gap in r²SCAN+U can be too wide as well as too narrow."], "structure": {"origin_choice": 2, "cell": {"a": 8.089}, "sites": [["Mg", "8a", 0.125, 0.125, 0.125], ["Co", "16d", 0.5, 0.5, 0.5], ["O", "32e", 0.2637, 0.2637, 0.2637]], "relaxed_in": "r²SCAN+U (U = 2.3 eV on Co)", "starting_structure": "a calculated one from the Materials Project"}, "values": {"electron_mass_mₑ": 1.0, "electron_density_of_states_mass_mₑ": 3.3, "effective_density_of_conduction_states_at_300_K_per_cm3": 1.5e+20, "conduction_bottom_at": "near k = (0.98, 0, 0)", "distance_to_the_next_conduction_band_eV": 0.0, "hole_mass_mₑ": 4.6, "hole_density_of_states_mass_mₑ": 19, "effective_density_of_valence_states_at_300_K_per_cm3": 2.1e+21, "valence_top_at": "near k = (1, 0.17, 0.17)", "distance_to_the_next_valence_band_eV": 0.0}, "ground_state": {"method": "r²SCAN+U", "program": "dft", "energy_above_hull_meV_per_atom": 0, "magnetic_order": "none"}, "notes_on_the_results": {"notes": ["The valence band comes within 0.02 eV of its top at a point near k = (0.98, 0, 0) too."]}, "run_times": {"this_property": ["r²SCAN+U single point with band energies, 4 runs (14 atoms, 7×7×7 k-mesh): from 8 s (bands at 2 k-points) to 24 s (bands at 98 k-points) on 4 vCPUs, summing to 56 s.", "r²SCAN+U single point with band energies, 3 runs (14 atoms, 7×7×7 k-mesh): from 8 s (bands at 125 k-points) to 19 s (bands at 320 k-points) on 16 vCPUs, summing to 42 s.", "BoltzTraP2, band interpolation and Boltzmann transport (14 atoms, 10 bands, 248 irreducible k-points): 16 s on 4 vCPUs (AMD EPYC).", "Together these used 16 vCPU-minutes."]}}